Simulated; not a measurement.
{"subject": "Diffusion of one Ag adatom on W(110) under 1.5% of biaxial tension", "series": ["Adatoms on W(110) under 1.5% of biaxial tension, in which the adatom changes", "Ag adatoms on W(110), under strain, in which the biaxial strain changes"], "substrate": "The cell has W₆₄ and one adatom, in 11.12 × 11.12 Å at 109°, and is 22.2 Å high. It was cut from the bcc crystal (a = 3.162 Å in r²SCAN+rVV10), with close-packed rows along x, and its lowest 32 atoms are held. The clean slab was relaxed in each semilocal method, also from one random shake, which found nothing lower by over 0.02 eV. No other reconstruction was tried, whatever the real face does.", "method": {"r²SCAN+rVV10": "Plane-wave PAW in the DFT code, with a cutoff of 450 eV (the middle of a smooth one), 3 × 3 k-points centred on Γ, Gaussian smearing of 0.15 eV extrapolated to zero, and a dipole correction. Sites and saddles were run without spin, unless a test of each found a lower magnetic state. Each site and saddle is converged to 0.03 eV/Å on DFT's own forces, and each saddle's DFT curvature along its path is negative or nearly zero, unless a doubt says otherwise. Forces had an SCF tolerance of 1e-6 eV an atom, which is looser than the default. Each energy had the default, and the program's search for lower electronic states.", "PBEsol": "Converged in the same way at its own lattice constant (-0.2%), with a cutoff of 420 eV. Its points began at r²SCAN+rVV10's, and it had no search of its own for other sites or paths.", "RPBE": "Converged in the same way at its own lattice constant (+1.1%), with a cutoff of 420 eV. Its points began at r²SCAN+rVV10's, and it had no search of its own for other sites or paths.", "search": "The learned potential PET-MAD-S v1.6.0 and then PET-OMat-S v1.0.0, corrected to this case's 10 r²SCAN+rVV10 points, proposed the structures. From 6 unlike places it found 1 site and traced 2 paths between sites, and 6 exchanges with one surface atom, of which DFT followed the lowest if it came within about 0.6 eV of the hops. Every energy here is DFT's, but which sites a saddle joins, and the stability of each point in other directions, rest on that corrected potential. An exchange that DFT didn't follow can still end far below the adatom's lowest site.", "left_out": "The energies have no zero-point or thermal part, and no spin–orbit coupling. The cell is neutral, and the surface has no defects but those named."}, "known_errors": ["No measurement on a strained, capped, alloyed or partly covered metal was compared. Against 87 measured barriers on flat faces, mostly of metals, r²SCAN+rVV10's median error is 26% (0.08 eV), more often too high than too low, which misses our mark of 20%. Between cases that share an adatom or a substrate and differ by over 0.1 eV, it has the right order in 169 of 186 pairs, with a mean error of 47% of the mean difference. The measurements have errors too, and those of different laboratories sometimes differ severalfold. On the 67 that all three have, the median errors are 25% in r²SCAN+rVV10, 26% in PBEsol and 19% in RPBE.", "Against 26 measured adsorption energies of metal atoms, nearly all on metals, r²SCAN+rVV10's median error is 26% (0.53 eV; always guessing the measured median gives 15%), and it binds too strongly in 21. That misses our mark of 10%.", "A harder search from other starts, begun on another potential, was made for 24 random cases of this sort. It changed none of 31 barriers by over 0.03 eV, and 2 more had a value in only one of the searches. Rearranged structures are only met by chance, and it met one over 0.1 eV below the usual search's lowest in 1 of those cases. In one its lowest site was 1.6 eV (20%) higher.", "In 15 random cases on flat metals, two more layers with a finer k-mesh and more vacuum changed barriers by a mean of 0.01 eV (2% of their mean size) and at most 0.03 eV, and adsorption energies by a mean of 0.04 eV (1% or less of their mean size) and at most 0.14 eV. In 1 case the larger cell gave no barrier. In one more the two cells' lowest sites were unlike structures, 2.8 eV apart.", "In 11 random cases on flat metals, a wider cell changed barriers by a mean of 0.01 eV (3% of their mean size) and at most 0.07 eV, and adsorption energies by a mean of 0.04 eV (1% of their mean size) and at most 0.11 eV. In one more the two cells' lowest sites were unlike structures, 1.1 eV apart."], "meanings": "An adsorption energy is from the clean slab and the free atom, and is negative where the atom binds. A barrier for hopping is the highest saddle on the lowest route that was found from the adatom's lowest site to a copy of it, less that site's energy. A structure counts as rearranged, and not as a site, if an atom of the slab has left its place, or if the adatom lies over 2 Å below where it would touch the slab from above (by covalent radii).", "energies_eV": {"barrier for hopping, in the easiest direction": {"r²SCAN+rVV10": 0.221, "PBEsol": 0.227, "RPBE": 0.163}, "adsorption energy": {"r²SCAN+rVV10": -3.199, "PBEsol": -3.152, "RPBE": -2.347}}, "agreement_between_methods": ["The barrier for hopping spans 0.064 eV among these 3 methods, or 31% of their mean size.", "The adsorption energy spans 0.852 eV among these 3 methods, or 29% of their mean size.", "They agree on the sign of each energy that more than one of them gives."], "rates_per_second": {"about": "At 25, 100, 250 and 400 °C, for crossing one copy of that saddle from the site that its barrier counts from, by transition-state theory with no tunnelling or recrossing. The prefactors haven't been checked against measurements, and an error of 0.1 eV in a barrier changes a rate 49-fold at 25 °C and 5.6-fold at 400 °C.", "hopping, in the easiest direction": {"prefactor": "6.2e12, 7.8e12, 1.1e13, 1.4e13 (assumed to be kT/h, so these rates may be tenfold off or more)", "note": "The barrier is under 3 kT from 400 °C in RPBE. The motion is then no longer by separate hops, and the rate is only a scale.", "r²SCAN+rVV10": "1.1e9, 8.1e9, 8.1e10, 3.1e11", "PBEsol": "9.0e8, 6.7e9, 7.1e10, 2.8e11", "RPBE": "1.1e10, 4.9e10, 2.9e11, 8.4e11", "fastest_over_slowest": "12, 7.3, 4.1, 3"}}, "routes_in_r²SCAN+rVV10": {"barrier for hopping, in the easiest direction": "Routes of this height span the whole plane. On the corrected potential one of them has 1 move, of 2.8 Å, and advances by (-0.9, 2.6) Å."}, "sites_and_saddles_in_r²SCAN+rVV10": {"lowest site": {"place": "a long bridge (the lattice's own site)", "nearest_neighbours_A": "2 W at 2.72, 2 W at 3.11", "height_over_the_clean_slab's_outermost_atom_A": 2.15, "most_displaced_atom_of_the_slab": "W, by 0.05 Å", "adatom's_Bader_charge_e": -0.21, "adatom's_Hirshfeld_moment_muB": 0.0, "change_in_the_work_function_eV": -0.33, "atoms_around_the_adatom_A": "Ag 0.00 0.00 0.00; W 0.96 1.35 -2.16; W -0.96 -1.35 -2.16; W -1.86 1.31 -2.12; W 1.86 -1.31 -2.12; W 0.00 0.00 -4.28"}, "saddle of the hop": {"energy_over_the_lowest_site_eV": 0.221, "place": "a short bridge", "nearest_neighbours_A": "2 W at 2.69", "height_over_the_clean_slab's_outermost_atom_A": 2.27, "most_displaced_atom_of_the_slab": "W, by 0.05 Å", "adatom's_Bader_charge_e": -0.17, "adatom's_Hirshfeld_moment_muB": 0.0, "change_in_the_work_function_eV": -0.38, "adatom's_rough_share_of_the_motion_along_the_path": 0.99, "atoms_around_the_adatom_A": "Ag 0.00 0.00 0.00; W -1.44 0.01 -2.28; W 1.44 -0.01 -2.28; W 0.46 2.61 -2.26; W -0.46 -2.62 -2.26; W -2.32 2.62 -2.26; W 2.32 -2.62 -2.26"}}, "clean_surface": {"work_function_eV": {"r²SCAN+rVV10": 4.92, "PBEsol": 4.86, "RPBE": 4.61}, "top_layer's_d_band_centre_from_the_Fermi_level_eV": {"r²SCAN+rVV10": {"W": 0.03}}}, "free_atom": {"moment_muB": {"r²SCAN+rVV10": 1.0, "PBEsol": 1.0, "RPBE": 1.0}}, "run_times": ["r²SCAN+rVV10 relaxation of a bulk metal in the DFT code (1 atoms): 9 s on 8 vCPUs (AMD EPYC).", "r²SCAN+rVV10 relaxation of a clean slab (64 atoms): 472 s on 16 vCPUs (AMD EPYC).", "search for sites and paths on the learned potential PET-MAD-S v1.6.0 (65 atoms): 105 s on 8 vCPUs (Intel Xeon).", "r²SCAN+rVV10 single points that steer the search in the DFT code, 2 runs (65 atoms): 10 to 18 s each on one H100.", "search for sites and paths on the learned potential PET-OMat-S v1.0.0, corrected to the DFT points so far, 2 runs (65 atoms): 101 to 291 s each on 8 vCPUs (AMD EPYC, Intel Xeon).", "r²SCAN+rVV10 points that settle a minimum, and its search for lower states, in the DFT code (65 atoms): 42 s on one H100.", "r²SCAN+rVV10 points that settle a saddle, and its search for lower states, in the DFT code (65 atoms): 39 s on one H100.", "r²SCAN+rVV10 single point of a clean slab, with the search for lower states, in the DFT code (64 atoms): 1,197 s on 16 vCPUs (AMD EPYC).", "r²SCAN+rVV10 states of a free atom in the DFT code (1 atoms): 28 s on 8 vCPUs (AMD EPYC).", "r²SCAN+rVV10 single points for the adatom's vibrations in the DFT code, 2 runs (65 atoms): 19 to 26 s each on one H100.", "PBEsol relaxation of a bulk metal in the DFT code (1 atoms): 8 s on 8 vCPUs (AMD EPYC).", "PBEsol relaxation of a clean slab, 2 runs (64 atoms): 21 to 381 s each on 16 vCPUs (AMD EPYC, Intel Xeon).", "PBEsol single point of a clean slab, with the search for lower states, in the DFT code (64 atoms): 325 s on 16 vCPUs (AMD EPYC).", "PBEsol states of a free atom in the DFT code (1 atoms): 9 s on 8 vCPUs (AMD EPYC).", "PBEsol points that settle a minimum, and its search for lower states, in the DFT code (65 atoms): 28 s on one H100.", "PBEsol points that settle a saddle, and its search for lower states, in the DFT code (65 atoms): 25 s on one H100.", "RPBE relaxation of a bulk metal in the DFT code (1 atoms): 7 s on 8 vCPUs (AMD EPYC).", "RPBE relaxation of a clean slab, 2 runs (64 atoms): 24 to 1,897 s each on 16 vCPUs (AMD EPYC, Intel Xeon).", "RPBE single point of a clean slab, with the search for lower states, in the DFT code (64 atoms): 338 s on 16 vCPUs (Intel Xeon 6975P-C).", "RPBE states of a free atom in the DFT code (1 atoms): 10 s on 8 vCPUs (AMD EPYC).", "RPBE points that settle a minimum, and its search for lower states, in the DFT code (65 atoms): 28 s on one H100.", "RPBE points that settle a saddle, and its search for lower states, in the DFT code (65 atoms): 34 s on one H100."]}